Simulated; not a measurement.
{"formula": "Mn2PdO6", "space_group": "C2/m", "property": "lattice thermal conductivity", "of": {"temperature_K": 300}, "method": {"name": "the phonons' Boltzmann equation with three-phonon, four-phonon and isotope scattering but none by spins, and wave-like tunnelling between branches, on forces from r²SCAN+U+rVV10", "program": "The DFT code, phono3py 4.13 and FourPhonon 1.3, with our own scripts for the force constants", "known_error": "In our test of r²SCAN+rVV10 near 300 K on 14 crystals of layers or chains, and none of molecules, it was typically a factor of 1.4 from the measured value, and mostly too high. None of those was a metal or a magnet, or held hydrogen."}, "notes": ["The conductivity is a mean over directions, for the perfect lattice as it is at 0 K, whether or not that survives to this temperature.", "The force constants were fitted to the forces in 78 randomly displaced supercells, with Born charges found by perturbation theory with PBEsol+U, on the crystal as relaxed in that, with a U of 3.9 eV on Mn.", "Across weak bonds the value is the least sure: in three layered crystals, other random supercells moved it by 11 to 24%, and the ratio of the best direction to the worst by up to 37%.", "The forces are those of the antiferromagnetic state that was calculated, at 0 K. Heat that the spins carry is left out, and so is their scattering of phonons. That scattering would lower the lattice's part, above all where the spins are disordered. In our test at 300 K, MnF₂, MnO and MnTe, and NiO and Fe₂O₃ with a U, came out at 0.7 to 1.4 times their measured conductivities, but Cr₂O₃ at 3.4 times.", "The strongest bonds set the cubic forces' share, which says little of a loosely held atom.", "The carriers' medians are weighted by the heat that each mode carries, and that of the free path needn't be the product of the other two. These medians follow whichever modes still carry the heat, so more scattering can raise them.", "The carriers' speed along a direction is only its part that way, and the figures that name no direction are of the mean.", "Branches are counted from the lowest at each wavevector.", "The phonons' mesh has 918 wavevectors, and a listed mode's share of the heat is that of all its equivalent wavevectors together. The modes nearest Γ also stand for the longer waves that the mesh misses, so their shares, and those of the lowest frequencies, depend on the mesh.", "The grains' walls are taken to scatter every phonon. The values by axis within one grain include tunnelling.", "The crystal is taken as perfectly ordered, and any mixing of its elements on one kind of site, as in a solid solution, would usually lower the conductivity, and greatly if their masses differ widely.", "An element's sites are numbered in the order in which the structure lists them.", "The heat capacity and the diffusivity too are the vibrations' alone.", "Wavevectors q are in the reciprocal axes of the conventional cell.", "The remaining notes are on the crystal's structure and ground state.", "In our tests on oxides, the gap in r²SCAN with a U missed measured ones by 0.5 eV on average, and was about as often too wide as too narrow.", "r²SCAN+U+rVV10 can choose the wrong magnetic order, or give one to a crystal that really has none."], "values": {"conductivity_W_per_m_K": 100, "conductivity_by_axis_W_per_m_K": {"a": 67, "b": 180, "c": 53}, "principal_conductivities_W_per_m_K": [4.8, 130, 180], "isotopically_pure_conductivity_W_per_m_K": 110, "conductivity_in_100_nm_grains_W_per_m_K": 45, "conductivity_by_axis_within_one_100_nm_grain_W_per_m_K": {"a": 26, "b": 80, "c": 21}, "frequency_below_which_heat_is_carried_in_100_nm_grains_cm-1": {"50%": 161, "90%": 302}, "percent_of_heat_by_the_lowest_three_branches_in_100_nm_grains": 46, "lattice_thermal_diffusivity_mm2_per_s": 39, "isochoric_heat_capacity_MJ_per_m3_K": 2.66, "heat_carriers": {"median_free_path_nm": 110, "median_speed_km_per_s": 4.6, "median_lifetime_ps": 24, "percent_of_heat_capacity_that_carries_half_the_heat": 4.7}, "heat_carriers_along_the_best_direction": {"median_speed_km_per_s": 3.8, "median_lifetime_ps": 21, "percent_of_heat_capacity_that_carries_half_the_heat": 4.0}, "heat_carriers_along_the_worst_direction": {"median_speed_km_per_s": 1.4, "median_lifetime_ps": 48, "percent_of_heat_capacity_that_carries_half_the_heat": 0.37}, "frequency_below_which_heat_is_carried_cm-1": {"50%": 120, "90%": 252}, "percent_of_heat_by_frequency_cm-1": {"0 to 50": 12, "50 to 100": 28, "100 to 150": 21, "150 to 200": 17, "200 to 250": 11, "250 to 300": 5, "300 to 350": 2, "over 350": 3}, "percent_of_heat_by_branch": {"1": 12, "2": 24, "3": 25, "4": 13, "5": 10, "6": 6, "7 to 27": 11}, "modes_that_carry_the_most_heat": [{"branch": 3, "at": "q = (0, 0, 1/9)", "equivalent_wavevectors": 2, "frequency_cm-1": 41, "speed_km_per_s": 7.9, "lifetime_ps": 240, "percent_of_heat": 2.5}, {"branch": 3, "at": "q = (1/3, 0, 0)", "equivalent_wavevectors": 2, "frequency_cm-1": 60, "speed_km_per_s": 7.9, "lifetime_ps": 120, "percent_of_heat": 1.8}, {"branch": 3, "at": "q = (1/3, 1/17, −1/9)", "equivalent_wavevectors": 4, "frequency_cm-1": 62, "speed_km_per_s": 7.5, "lifetime_ps": 82, "percent_of_heat": 1.5}, {"branch": 3, "at": "q = (0, 1/17, 1/9)", "equivalent_wavevectors": 4, "frequency_cm-1": 67, "speed_km_per_s": 7.8, "lifetime_ps": 80, "percent_of_heat": 1.5}, {"branch": 2, "at": "q = (0, 1/17, 1/9)", "equivalent_wavevectors": 4, "frequency_cm-1": 44, "speed_km_per_s": 5.0, "lifetime_ps": 180, "percent_of_heat": 1.4}, {"branch": 3, "at": "q = (1/3, 1/17, 0)", "equivalent_wavevectors": 4, "frequency_cm-1": 80, "speed_km_per_s": 7.7, "lifetime_ps": 62, "percent_of_heat": 1.3}, {"branch": 3, "at": "q = (0, 1/17, 0)", "equivalent_wavevectors": 2, "frequency_cm-1": 55, "speed_km_per_s": 8.1, "lifetime_ps": 120, "percent_of_heat": 1.3}, {"branch": 2, "at": "q = (0, 0, 1/9)", "equivalent_wavevectors": 2, "frequency_cm-1": 25, "speed_km_per_s": 4.8, "lifetime_ps": 270, "percent_of_heat": 1.1}], "heat_capacity_weighted_anharmonic_linewidth_percent_of_frequency": 0.29, "cubic_forces_at_classical_thermal_displacements_percent_of_harmonic": 13, "four_phonon_percent_of_heat_carrying_phonons_scattering": 3, "tunnelling_percent_of_conductivity": 0}, "structure": {"cell": {"a": 12.155, "b": 2.918, "c": 5.533, "beta": 98.15}, "sites": [["Mn", "4i", 0.331, 0, 0.6625], ["Pd", "2a", 0, 0, 0], ["O", "4i", 0.1646, 0, 0.1114], ["O", "4i", 0.1748, 0, 0.5642], ["O", "4i", 0.4887, 0, 0.7531]], "relaxed_in": "r²SCAN+U+rVV10 (U = 1.7 eV on Mn)", "starting_structure": "a calculated one from the Alexandria database"}, "ground_state": {"method": "r²SCAN+U+rVV10", "program": "dft", "energy_above_hull_meV_per_atom": 75, "magnetic_order": "antiferromagnetic"}, "notes_on_the_results": {"notes": ["The direction of the lowest principal value lies 38° from c.", "The conductivity would be 5% higher without four-phonon scattering, and 16% lower in the relaxation-time approximation.", "Our own correction for the longest sound waves, which phono3py's mesh samples poorly, gives 7% of the conductivity.", "By the fitted force constants, the lowest optical mode at Γ is 139 cm⁻¹, with 44% of its kinetic energy on Pd, 29% on Mn and 27% on O (13% on O2); and the lowest mode of the waves that double the cell, at q = (1, 0, 1/2), is 39 cm⁻¹, with 36% of its kinetic energy on Mn, 35% on Pd and 30% on O (10% on O1). Under 40 cm⁻¹ the fit can be off by tens of cm⁻¹, and can hide a weak instability. A mode can be low because its atoms are heavy, so these shares needn't show which atom is held most loosely.", "A separate calculation of its harmonic spectrum, by frozen waves, found no imaginary mode at its own wavevectors."]}, "run_times": {"this_property": ["Drawing of randomly displaced supercells: 3 s on 4 vCPUs (AMD EPYC).", "r²SCAN+U+rVV10 single point, 82 runs (spin-polarised): from 20 s (54 atoms, 12 k-points) to 95 s (90 atoms, 18 k-points) on 16 vCPUs (AMD EPYC), summing to 64 min.", "PBEsol+U single point (18 atoms, 48 k-points, spin-polarised): 14 s on 4 vCPUs (AMD EPYC).", "PBEsol+U relaxation, 3 runs (18 atoms, spin-polarised): from 6 s (48 k-points, 2 steps) to 24 s (48 k-points, 10 steps) on 16 vCPUs (AMD EPYC), summing to 51 s.", "PBEsol+U single point with band energies, 3 runs (18 atoms, 196 k-points, spin-polarised): from 15 s (bands at 41 k-points) to 22 s (bands at 103 k-points) on 16 vCPUs (AMD EPYC), summing to 56 s.", "PBEsol+U DFPT permittivity and Born charges with their ground state (18 atoms, 80 k-points, further k-points of its own for the field's response, spin-polarised): 74 s on 16 vCPUs (AMD EPYC).", "phono3py and FourPhonon, phonon Boltzmann transport with three-phonon scattering and randomly sampled four-phonon processes, after a fit of force constants to given forces (9 atoms, 918 three-phonon q-points): 6.7 min on 16 vCPUs (AMD EPYC).", "Together these used 20 vCPU-hours."]}}